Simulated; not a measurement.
{"title": "Selective deposition: MoO₂Cl₂ [dichlorodioxomolybdenum] on a layer of the inhibitor triazole [1,2,4-triazole] on amorphous Si₃N₄ with 4.3 NH₂ and 4.3 NH per nm²", "layer": {"each_molecule_binds_by": "triazole + NH₂* → C₂H₂N₃* + NH₃", "molecules_in_the_full_cell": 4, "molecules_per_nm2": 3.4, "note": "The layer is taken as given here, whether or not it would form and last at a process's temperature."}, "notation": "A star marks what is bound to the surface, and an inhibitor's group is written as its formula in square brackets.", "series": [{"series": "Selective deposition: MoO₂Cl₂ [dichlorodioxomolybdenum] on a layer of triazole [1,2,4-triazole] on each surface", "what_changes": "the surface"}, {"series": "Selective deposition: each precursor on a layer of triazole [1,2,4-triazole] on amorphous Si₃N₄ with 4.3 NH₂ and 4.3 NH per nm²", "what_changes": "the precursor"}, {"series": "Selective deposition: MoO₂Cl₂ [dichlorodioxomolybdenum] on a layer of each inhibitor on amorphous Si₃N₄ with 4.3 NH₂ and 4.3 NH per nm²", "what_changes": "the inhibitor"}], "method": {"slab": "The slab was cut from a glass that learned NEP potentials quenched from the melt, and that r²SCAN+rVV10 relaxed to zero stress. Its lower part is held, and the cut bonds there are capped with H. The learned PET-MAD-S 1.6 annealed both the glass and the slab's top, and r²SCAN+rVV10 then chose among several forms. Learned potentials proposed the layer's packing. For this record DFT relaxed all but the 39 held atoms of the slab's 121 (Si₃₁C₈H₂₈N₅₄), in a periodic cell of 10.73 by 10.87 Å at 87° (1.16 nm²) that is 25 Å high. Those atoms and that height are the full layer's.", "dft": "Plane-wave PAW DFT, with a cutoff of 540 eV (around which the plane waves fade out), the Γ point alone, Gaussian smearing of 0.01 eV and a dipole correction. Each gas is one molecule in a box, at the same cutoff. Structures were converged on r²SCAN+rVV10's own forces, to 0.05 eV/Å, or at worst 0.1, unless a doubt says otherwise, by our optimiser, in which a learned potential only chooses the next point. Each energy is then a single point with a search for lower electronic states, magnetic ones included. The values in HSE06-D3(BJ), optB88-vdW, rev-vdW-DF2 and ωB97M-V are such single points on r²SCAN+rVV10's structures, and not those methods' own minima or saddles.", "search": "The structures were proposed by the potential PET-MAD (PET-MAD-S 1.6, learned from r²SCAN without spin), with D3(BJ) added. For binding, the whole precursor was dropped on the layer from up to 32 starts, and the lowest were briefly annealed with the layer. A reaction's own start counts as bound too, unless the potential's way in to it has a hump that would hinder it. A lower start behind such a hump is noted, or listed as a reaction if it binds by over 1.8 eV. Each search's energies count from the lowest, in DFT, of a few forms of the layer alone, among them any lower one that it had itself made. These reactions were searched, unless a note says otherwise: up to three sorts with the face itself, at the roomiest places that the layer leaves, and the likeliest of a few sorts of attack on the inhibitor. For each, the precursor was lowered into the layer from up to 32 starts, held with its bonds half made, and annealed. The lowest structures were climbed to saddles, or scanned along those bonds. Where the top was low, the precursor was also drawn back out by stages, to look for a higher point on its way in. DFT then converged the best path's top and its products, but didn't follow the path between them. A saddle has a negative curvature in DFT along the reacting bonds, and may have soft unstable motions besides. Where none was reached, the top is a structure that springs held, without the springs' energy, which can lie above or below the true saddle. Where the way in has a top too, the values are for the one whose free energy at 500 K is estimated to be higher, and each rate takes whichever is higher by its own method and temperature. A second learned potential also annealed some of the best structures, and its structure is used where DFT found that clearly lower. A lower pose or path, or another reaction altogether, may exist.", "states": "All of these are r²SCAN+rVV10's, unless a key names another method. An atom's number is its place in the cell, and a bonded neighbour is any atom within about 1.3 times the sum of the covalent radii, which at a saddle can be a mere contact. Energies count from the surface before the step, with any arriving gas far away. A slab's gap and edges are those of the whole thin slab at its k-points, surface states and underside included, so they aren't the material's own. The dipole is the whole cell's, and is positive where its positive end is on top. The room above a site is the mean distance to the inhibitors' nearest heavy atom from points 1.5, 3 and 4.5 Å above it, each counted up to 6 Å. Positions are those of the precursor and the atoms that hold it, with the vacuum along +z.", "rates": "Rates are by transition-state theory, from each named method's energies on r²SCAN+rVV10's structures, with a value for each temperature. The spread is the range of the methods' logarithms. rev-vdW-DF2 and optB88-vdW are close kin, so their agreement shows little. Gases are ideal, with their translation, rigid rotation, symmetry number and spin. Calculated vibrations are r²SCAN+rVV10's harmonic ones, of the whole molecule and of the surface's light atoms that it engages. A small imaginary one counts as real, and any under 50 cm⁻¹ is raised to that. Estimated vibrations come from a rule of ours, which turns a gas's rigid motions into soft vibrations and is fitted to calculated ones, so their prefactors are only typical ones. On 919 calculated states, most of them outside that fit, it misses the free energy's thermal part by 12% on average (about 13-fold in a rate at 280 °C), and by far more with bulky ligands, so it's shifted to match a like calculated state where there is one. Every site is taken to cover 0.2 nm², to match the calculated one, to ignore its neighbours and to trap each molecule that strikes it while it's empty. Desorption follows from that by detailed balance. “At once” marks a constant over kT/h, about 10¹³ s⁻¹, where this theory fails and no spread is given. A reaction's rate is how fast an unreacted site is converted for good, if that were its only reaction. A product can fall back until its by-product leaves, or until a further step uses it up, which is assumed to take a second. Only the time that a site spends unreacted is counted, so a rate can exceed that step's. The rate includes the wait for a molecule, so it can't exceed the collisions, and methods that all reach that limit may still differ on the barrier. Tunnelling, other conformers and a weakly bound molecule's free gliding are left out, so the spread isn't the whole error. These are single steps on an ideal face, and not rates of growth."}, "known_errors": ["This method's transition states missed our check against measurements: r²SCAN+rVV10 put 18 of 19, mostly of small molecules on silicon and metals, lower against the gas than experiments do, and was off by 0.38 eV on average (76% of their mean size, or 3.7 decades in a rate at 250 °C), and rev-vdW-DF2 by 0.30 eV (59%). A second check judged r²SCAN+rVV10's mean errors by pass marks that we fixed beforehand. Its measurements are mostly of small molecules, and its desorptions mostly of weakly bound ones, near 200 K. The 55 free-energy barriers to desorption from metals were 22% off, mostly too high, which passes, but is no better than guessing one value for all (rev-vdW-DF2 was 30% off, mostly too low, and misses). Without Au and Ag r²SCAN+rVV10's error is 32%, which would miss. The 31 on bare oxides and graphite were 18% off, which passes (rev-vdW-DF2 was 29% off, and misses). The 20 prefactors of desorption were 1.5 decades off, mostly too high, which only just passes, but is no better than guessing one value for all. The 16 free-energy barriers to a first reaction on metals were 26% off, mostly too low, which misses (rev-vdW-DF2 was 26% off, mostly too low, and misses). The 14 free-energy barriers to a layer's decomposition on metals were 51% off, mostly too high, which misses, and is no better than guessing one value for all (rev-vdW-DF2 was 50% off, and misses). The worst was four times too high, in a perfect layer that left its fragments no free site, and 3 more layers gave no value. The 10 chances that a precursor reacts at a collision were 4.2 decades off, too high in 8, which misses, and is no better than guessing one value for all (rev-vdW-DF2 was 4.0 decades off, too high in 8, and misses). About half of those references are our estimates from the dose that saturates a face, whereas the calculation is for its best site. The 12 chances that H₂ or CH₄ reacts at a collision with a metal were 1.6 decades off, too high in 12, which passes (rev-vdW-DF2 was 1.0 decades off, too high in 10, and passes). The 43 full layers' densities were 27% off, which misses. On metals the outcome was right for 42 of 43 molecules that react on heating, and 18 of 27 that leave whole, which misses. Another 5 of its slowest cases hadn't ended. No rate was checked for a precursor of Mo, Ru or Hf, on a native oxide, or for any precursor on a layer.", "The layer is one packing in a small periodic cell, on an ideal slab, and a missing molecule repeats in every cell. A real layer has a range of gaps, and boundaries and dirt, and can spread aside to make room. A co-reactant can also change it, as by hydrolysing a silane's remaining ligands. So these numbers don't say whether a real film grows. No barrier in a layer has been checked against a measurement.", "Forty cases on layers were searched again, from another seed and with twice the effort. In r²SCAN+rVV10, 76 bound states moved by 0.06 eV on average (5% of the binding), and three were lower by 0.2 to 0.9 eV. 126 reactions' tops moved by 0.15 eV (13% of their mean distance from the gas's level): 12 were lower by 0.2 to 1.3 eV, and 14 higher by 0.2 to 1.0. So the fastest rate at 250 °C moved over a hundredfold on 17 of 75 faces. Both searches share their potentials and their rules for sites, and can miss the same path.", "Outside the rates, energies are electronic ones, extrapolated to no smearing, with no zero-point, thermal or entropy terms and no spin–orbit coupling. They hold for this slab and coverage, and the slab's size wasn't varied for this case.", "These are calculated steps on ideal slabs, and no forecast of whether or where a film grows, even where the methods agree. A rule that we built on such steps called 22 of 50 published cases of selective deposition rightly (44%), where always saying “no selectivity” gets 25.", "The Si₃N₄ slab isn't in its lowest form. The values here count from the slab as it was prepared, unless they say otherwise."], "doubts": ["This is one patch of 1.2 nm² of one glass, whose sites differ from each other and from other patches'. Its top has tetrahedra that share an edge, which may be unusually reactive."], "on_the_full_layer": {"doubts": ["Some of these results are doubtful; see the notes after them."], "the_layer_alone": {"room_above_the_roomiest_site_Å": 3.4, "gap_eV": {"r²SCAN+rVV10": 4.05, "HSE06-D3(BJ)": 4.98}, "band_edges_from_the_vacuum_eV": {"r²SCAN+rVV10": {"highest_filled": -6.67, "lowest_empty": -2.62}, "HSE06-D3(BJ)": {"highest_filled": -7.32, "lowest_empty": -2.34}}, "dipole_e_Å": -0.9}, "binding": {"value": {"quantity": "adsorption energy of the whole precursor, which is negative where it binds", "eV": {"r²SCAN+rVV10": -1.27, "HSE06-D3(BJ)": -1.33, "optB88-vdW": -1.29, "rev-vdW-DF2": -1.09, "ωB97M-V": -1.31}, "agreement": "The slab's 5 methods with dispersion agree on the sign, and span 0.24 eV, or 19% of r²SCAN+rVV10's value."}, "held_by": "bonding of its Mo to an inhibitor's N and hydrogen bonding of its O to the face's H", "shortest_distances_Å": {"its O to the face's H": 2.24, "its Mo to an inhibitor's N": 2.29}, "height_of_its_Mo_above_the_undisturbed_layer's_highest_heavy_atom_Å": -0.2, "bader_charge_of_the_bound_molecule_e": -0.14}, "reactions": [{"sort": "exchange of its Cl with the face's N–H", "equation": "N–H* + MoO₂Cl₂ → N–MoO₂Cl* + HCl", "outcome": "DFT converged a saddle, which in the learned potential leads from the whole precursor to the products. On the way in between the inhibitors, the potential found no hump that lay above both its own top of the reaction and a level 1.1 eV under the gas.", "values": [{"quantity": "energy of the saddle, from the layer and the gas apart", "eV": {"r²SCAN+rVV10": 0.45, "HSE06-D3(BJ)": 0.4, "optB88-vdW": 0.45, "rev-vdW-DF2": 0.6, "ωB97M-V": 0.5}, "agreement": "The slab's 5 methods with dispersion agree on the sign, and span 0.20 eV, or 44% of r²SCAN+rVV10's value."}, {"quantity": "barrier, from the bound precursor to the saddle", "eV": {"r²SCAN+rVV10": 1.72, "HSE06-D3(BJ)": 1.73, "optB88-vdW": 1.73, "rev-vdW-DF2": 1.69, "ωB97M-V": 1.81}, "agreement": "The slab's 5 methods with dispersion span 0.12 eV, or 7% of r²SCAN+rVV10's value."}, {"quantity": "reaction energy with all the products on the surface, from the layer and the gas apart", "eV": {"r²SCAN+rVV10": -0.2, "HSE06-D3(BJ)": -0.31, "optB88-vdW": -0.17, "rev-vdW-DF2": -0.02, "ωB97M-V": -0.1}, "agreement": "The slab's 5 methods with dispersion agree on the sign, and span 0.29 eV, or 145% of r²SCAN+rVV10's value."}, {"quantity": "reaction energy with its last product in the gas, from the layer and the gas apart", "eV": {"r²SCAN+rVV10": 0.65, "HSE06-D3(BJ)": 0.52, "optB88-vdW": 0.65, "rev-vdW-DF2": 0.75, "ωB97M-V": 0.58}, "agreement": "The slab's 5 methods with dispersion agree on the sign, and span 0.23 eV, or 35% of r²SCAN+rVV10's value."}], "notes": ["HSE06-D3(BJ)'s values are less sure, since the program warned of the reaction's top (dispersion reference change)."], "states": [{"state": "the reaction's top", "energy_eV": 0.45, "lengths_Å": {"Mo122–N72": 2.16, "N72–H90": 1.53, "Mo122–Cl125": 2.84, "H90–Cl125": 1.41}, "height_of_its_Mo_above_the_undisturbed_layer's_highest_heavy_atom_Å": -1.1, "bonded_neighbours_Å": {"N72": "Si69 1.75, Si59 1.79, Mo122 2.16", "H90": "Cl125 1.41", "Mo122": "O123 1.68, O124 1.70, N72 2.16, N95 2.31, Cl126 2.30, Cl125 2.84", "Cl125": "H90 1.41, Mo122 2.84"}, "bader_charges_e": {"N72": -2.08, "H90": 0.42, "Mo122": 2.54, "Cl125": -0.49}, "gap_eV": {"r²SCAN+rVV10": 2.71, "HSE06-D3(BJ)": 3.71}, "dipole_e_Å": -1.21}, {"state": "the products on the surface", "energy_eV": -0.2, "lengths_Å": {"Mo122–N72": 1.99, "N72–H90": 3.62, "Mo122–Cl125": 3.58, "H90–Cl125": 1.81}, "height_of_its_Mo_above_the_undisturbed_layer's_highest_heavy_atom_Å": -1.1, "bonded_neighbours_Å": {"N72": "Si69 1.75, Si59 1.77, Mo122 1.99", "H90": "N112 1.10", "Mo122": "O123 1.69, O124 1.70, N72 1.99, N95 2.37, Cl126 2.31", "Cl125": "none"}, "bader_charges_e": {"N72": -2.06, "H90": 0.54, "Mo122": 2.55, "Cl125": -0.72}, "gap_eV": {"r²SCAN+rVV10": 3.04, "HSE06-D3(BJ)": 4.0}, "dipole_e_Å": -1.16}, {"state": "the surface without what leaves", "energy_eV": 0.65, "lengths_Å": {"Mo122–N72": 1.99}, "height_of_its_Mo_above_the_undisturbed_layer's_highest_heavy_atom_Å": -1.1, "bonded_neighbours_Å": {"N72": "Si69 1.76, Si59 1.77, Mo122 1.99", "Mo122": "O123 1.68, O124 1.70, N72 1.99, N95 2.37, Cl126 2.32"}, "bader_charges_e": {"N72": -2.06, "Mo122": 2.54}, "gap_eV": {"r²SCAN+rVV10": 3.02, "HSE06-D3(BJ)": 3.97}, "dipole_e_Å": -1.24}], "positions_Å": {"the reaction's top": "Si59 -0.04 8.57 12.51; Si69 2.17 9.40 12.85; N72 0.96 8.82 13.98; H90 -0.14 9.16 14.99; N95 1.67 6.44 15.52; Mo122 2.05 8.70 15.84; O123 2.06 10.34 16.23; O124 3.55 8.43 15.09; Cl125 -0.76 8.92 16.23; Cl126 2.20 7.97 18.01"}, "notes_on_the_results": {"doubts": ["Bonds that the equation doesn't show have changed in the products on the surface (H90–N112 formed), and its energy includes that."]}}, {"sort": "an attack at the N that anchors the inhibitor, with a ligand going to the face's Si", "equation": "[C₂H₂N₃]* + MoO₂Cl₂ → Cl* + [C₂H₂N₃]MoO₂Cl", "outcome": "DFT converged a saddle. On the way in between the inhibitors, the potential found no hump that lay above both its own top of the reaction and a level 1.1 eV under the gas.", "doubts": ["Some of these results are doubtful; see the notes after them."], "values": [{"quantity": "energy of the saddle, from the layer and the gas apart", "eV": {"r²SCAN+rVV10": 0.57, "HSE06-D3(BJ)": 0.47, "optB88-vdW": 0.51, "rev-vdW-DF2": 0.72, "ωB97M-V": 0.44}, "agreement": "The slab's 5 methods with dispersion agree on the sign, and span 0.28 eV, or 49% of r²SCAN+rVV10's value."}, {"quantity": "barrier, from the bound precursor to the saddle", "eV": {"r²SCAN+rVV10": 1.84, "HSE06-D3(BJ)": 1.8, "optB88-vdW": 1.8, "rev-vdW-DF2": 1.81, "ωB97M-V": 1.75}, "agreement": "The slab's 5 methods with dispersion span 0.09 eV, or 5% of r²SCAN+rVV10's value."}, {"quantity": "reaction energy with all the products on the surface, from the layer and the gas apart", "eV": {"r²SCAN+rVV10": -0.68, "HSE06-D3(BJ)": -0.74, "optB88-vdW": -0.66, "rev-vdW-DF2": -0.52, "ωB97M-V": -0.79}, "agreement": "The slab's 5 methods with dispersion agree on the sign, and span 0.27 eV, or 40% of r²SCAN+rVV10's value."}, {"quantity": "reaction energy with its last product in the gas, from the layer and the gas apart", "eV": {"r²SCAN+rVV10": 0.4, "HSE06-D3(BJ)": 0.38, "optB88-vdW": 0.47, "rev-vdW-DF2": 0.39, "ωB97M-V": 0.42}, "agreement": "The slab's 5 methods with dispersion agree on the sign, and span 0.09 eV, or 22% of r²SCAN+rVV10's value."}], "states": [{"state": "the reaction's top", "energy_eV": 0.57, "lengths_Å": {"Mo122–N111": 3.2, "Cl125–Si71": 2.15, "Mo122–Cl125": 2.67, "N111–Si71": 3.01}, "height_of_its_Mo_above_the_undisturbed_layer's_highest_heavy_atom_Å": -0.9, "bonded_neighbours_Å": {"Si71": "N66 1.73, N58 1.77, N70 1.79, Cl125 2.15", "N111": "C110 1.32, N112 1.36", "Mo122": "O123 1.67, O124 1.70, N112 2.15, N70 2.64, Cl126 2.28, Cl125 2.67", "Cl125": "Si71 2.15, Mo122 2.67"}, "bader_charges_e": {"Si71": 3.11, "N111": -0.78, "Mo122": 2.51, "Cl125": -0.7}, "gap_eV": {"r²SCAN+rVV10": 2.09, "HSE06-D3(BJ)": 3.02}, "dipole_e_Å": -1.1}, {"state": "the products on the surface", "energy_eV": -0.68, "lengths_Å": {"Mo122–N111": 2.28, "Cl125–Si71": 2.05, "Mo122–Cl125": 5.8, "N111–Si71": 5.37}, "height_of_its_Mo_above_the_undisturbed_layer's_highest_heavy_atom_Å": 0.5, "bonded_neighbours_Å": {"Si71": "N66 1.75, N70 1.76, N58 1.80, Cl125 2.05", "N111": "C110 1.33, N112 1.36, Mo122 2.28", "Mo122": "O124 1.68, O123 1.68, N112 2.07, N111 2.28, N95 2.46, Cl126 2.32", "Cl125": "Si71 2.05"}, "bader_charges_e": {"Si71": 3.13, "N111": -0.84, "Mo122": 2.58, "Cl125": -0.79}, "gap_eV": {"r²SCAN+rVV10": 2.48, "HSE06-D3(BJ)": 3.51}, "dipole_e_Å": -0.84}, {"state": "the surface without what leaves", "energy_eV": 0.4, "lengths_Å": {"Cl125–Si71": 2.04}, "bonded_neighbours_Å": {"Si71": "N66 1.74, N70 1.77, N58 1.80, Cl125 2.04", "Cl125": "Si71 2.04"}, "bader_charges_e": {"Si71": 3.13, "Cl125": -0.78}, "gap_eV": {"r²SCAN+rVV10": 4.04, "HSE06-D3(BJ)": 4.97}, "dipole_e_Å": -0.73}], "notes_on_the_results": {"doubts": ["Its saddle wasn't followed down to the reactants and the products.", "Its saddle is so flat that the precursor's and the reacting atoms' vibrations show no unstable mode, so it may be only a shoulder."]}}], "rates": {"celsius": [250, 400, 550], "gas_pressure_Pa": 10, "log10_collisions_with_a_site_per_second": [4.2, 4.2, 4.1], "the_whole_molecule": {"vibrations": "estimated", "entropy_of_adsorption_J_per_mol_K_at_400_C_and_1_bar": -187, "desorption": {"log10_prefactor_per_second_at_400_C": 17.7, "arrhenius_activation_energy_eV_at_400_C": {"r²SCAN+rVV10": 1.26, "rev-vdW-DF2": 1.08, "optB88-vdW": 1.28, "HSE06-D3(BJ)": 1.32, "ωB97M-V": 1.29}, "log10_rate_constant_per_second": {"r²SCAN+rVV10": [5.6, 8.3, 10.0], "rev-vdW-DF2": [7.3, 9.7, 11.1], "optB88-vdW": [5.4, 8.2, 9.9], "HSE06-D3(BJ)": [5.0, 7.9, 9.6], "ωB97M-V": [5.2, 8.0, 9.8], "spread": [2.3, 1.8, 1.5]}}, "log10_share_of_sites_taken_if_it_did_not_react": {"r²SCAN+rVV10": [-1.4, -4.1, -5.9], "rev-vdW-DF2": [-3.1, -5.5, -7.0], "optB88-vdW": [-1.2, -4.0, -5.8], "HSE06-D3(BJ)": [-0.9, -3.7, -5.5], "ωB97M-V": [-1.1, -3.9, -5.7], "spread": [2.2, 1.8, 1.5]}}, "reactions": [{"equation": "N–H* + MoO₂Cl₂ → N–MoO₂Cl* + HCl", "vibrations": "calculated and estimated", "over_its_transition_state_from_the_bound_molecule": {"log10_prefactor_per_second_at_400_C": 13.2, "arrhenius_activation_energy_eV_at_400_C": {"r²SCAN+rVV10": 1.73, "rev-vdW-DF2": 1.69, "optB88-vdW": 1.74, "HSE06-D3(BJ)": 1.74, "ωB97M-V": 1.81}, "log10_rate_constant_per_second": {"r²SCAN+rVV10": [-3.4, 0.3, 2.7], "rev-vdW-DF2": [-3.1, 0.5, 2.9], "optB88-vdW": [-3.5, 0.2, 2.6], "HSE06-D3(BJ)": [-3.5, 0.2, 2.6], "ωB97M-V": [-4.2, -0.4, 2.1], "spread": [1.1, 0.9, 0.8]}}, "log10_reverse_rate_constant_per_second": {"r²SCAN+rVV10": [6.9, 8.3, 9.2], "rev-vdW-DF2": [7.2, 8.5, 9.4], "optB88-vdW": [7.2, 8.6, 9.4], "HSE06-D3(BJ)": [6.4, 7.9, 8.9], "ωB97M-V": [7.3, 8.6, 9.5], "spread": [0.9, 0.7, 0.6]}, "desorption_of_its_by_product": {"log10_prefactor_per_second_at_400_C": 15.5, "arrhenius_activation_energy_eV_at_400_C": {"r²SCAN+rVV10": 0.78, "rev-vdW-DF2": 0.7, "optB88-vdW": 0.75, "HSE06-D3(BJ)": 0.75, "ωB97M-V": 0.62}, "log10_rate_constant_per_second": {"r²SCAN+rVV10": [8.0, 9.7, 10.7], "rev-vdW-DF2": [8.7, 10.2, 11.2], "optB88-vdW": [8.3, 9.9, 10.9], "HSE06-D3(BJ)": [8.2, 9.9, 10.9], "ωB97M-V": [9.5, 10.9, 11.7], "spread": [1.5, 1.2, 1.0]}}, "log10_chance_that_a_colliding_molecule_reacts_before_it_leaves": {"r²SCAN+rVV10": [-9.0, -8.0, -7.4], "rev-vdW-DF2": [-10.4, -9.1, -8.2], "optB88-vdW": [-8.9, -8.0, -7.3], "HSE06-D3(BJ)": [-8.5, -7.6, -7.0], "ωB97M-V": [-9.5, -8.4, -7.7], "spread": [1.9, 1.5, 1.2]}, "log10_rate_per_site_per_second_if_it_were_the_only_reaction": {"r²SCAN+rVV10": [-4.8, -3.9, -3.2], "rev-vdW-DF2": [-6.2, -5.0, -4.1], "optB88-vdW": [-4.8, -3.8, -3.2], "HSE06-D3(BJ)": [-4.3, -3.5, -2.9], "ωB97M-V": [-5.3, -4.2, -3.5], "spread": [1.9, 1.5, 1.2]}}, {"equation": "[C₂H₂N₃]* + MoO₂Cl₂ → Cl* + [C₂H₂N₃]MoO₂Cl, where the inhibitor's group is in square brackets", "vibrations": "estimated", "over_its_transition_state_from_the_bound_molecule": {"log10_prefactor_per_second_at_400_C": 13.2, "log10_rate_constant_per_second": {"r²SCAN+rVV10": [-5.0, -1.0, 1.6], "rev-vdW-DF2": [-4.8, -0.8, 1.8], "optB88-vdW": [-4.7, -0.7, 1.9], "HSE06-D3(BJ)": [-4.6, -0.7, 1.9], "ωB97M-V": [-4.2, -0.3, 2.2], "spread": [0.8, 0.7, 0.6]}}, "log10_rate_per_site_per_second_if_it_were_the_only_reaction": {"r²SCAN+rVV10": [-6.4, -5.1, -4.3], "rev-vdW-DF2": [-7.9, -6.3, -5.2], "optB88-vdW": [-5.9, -4.7, -3.9], "HSE06-D3(BJ)": [-5.5, -4.4, -3.7], "ωB97M-V": [-5.2, -4.2, -3.5], "spread": [2.7, 2.1, 1.7]}}]}, "notes_on_the_results": {"doubts": ["D3's coefficients for Mo switch near these structures, by a step of about 0.11 eV for each such atom, so HSE06-D3(BJ)'s values are less sure."]}}, "on_the_layer_with_one_molecule_missing": {"the_layer_alone": {"room_above_the_roomiest_site_Å": 4.1, "gap_eV": {"r²SCAN+rVV10": 4.09, "HSE06-D3(BJ)": 5.11}, "band_edges_from_the_vacuum_eV": {"r²SCAN+rVV10": {"highest_filled": -6.29, "lowest_empty": -2.19}, "HSE06-D3(BJ)": {"highest_filled": -6.93, "lowest_empty": -1.82}}, "dipole_e_Å": -0.65}, "binding": {"value": {"quantity": "adsorption energy of the whole precursor, which is negative where it binds", "eV": {"r²SCAN+rVV10": -1.45, "HSE06-D3(BJ)": -1.44, "optB88-vdW": -1.43, "rev-vdW-DF2": -1.24, "ωB97M-V": -1.57}, "agreement": "The slab's 5 methods with dispersion agree on the sign, and span 0.33 eV, or 23% of r²SCAN+rVV10's value."}, "held_by": "bonding of its Mo to an inhibitor's N", "shortest_distances_Å": {"its Mo to an inhibitor's N": 2.39}, "height_of_its_Mo_above_the_undisturbed_layer's_highest_heavy_atom_Å": 0.5, "bader_charge_of_the_bound_molecule_e": -0.13}, "reactions": [{"sort": "exchange of its Cl with the face's N–H", "equation": "N–H* + MoO₂Cl₂ → N–MoO₂Cl* + HCl", "outcome": "DFT converged a saddle, which in the learned potential leads from the whole precursor to the products. On the way in between the inhibitors, the potential found no hump that lay above both its own top of the reaction and a level 1.1 eV under the gas.", "values": [{"quantity": "energy of the saddle, from the layer and the gas apart", "eV": {"r²SCAN+rVV10": 0.26, "HSE06-D3(BJ)": 0.05, "optB88-vdW": 0.26, "rev-vdW-DF2": 0.4, "ωB97M-V": 0.44}, "agreement": "The slab's 5 methods with dispersion agree on the sign, and span 0.39 eV, or 150% of r²SCAN+rVV10's value."}, {"quantity": "barrier, from the bound precursor to the saddle", "eV": {"r²SCAN+rVV10": 1.71, "HSE06-D3(BJ)": 1.49, "optB88-vdW": 1.69, "rev-vdW-DF2": 1.65, "ωB97M-V": 2.02}, "agreement": "The slab's 5 methods with dispersion span 0.53 eV, or 31% of r²SCAN+rVV10's value."}, {"quantity": "reaction energy with all the products on the surface, from the layer and the gas apart", "eV": {"r²SCAN+rVV10": 0.18, "HSE06-D3(BJ)": -0.14, "optB88-vdW": 0.11, "rev-vdW-DF2": 0.27, "ωB97M-V": 0.19}, "agreement": "The slab's 5 methods with dispersion disagree on the sign, and span 0.41 eV, or 228% of r²SCAN+rVV10's value."}, {"quantity": "reaction energy with its last product in the gas, from the layer and the gas apart", "eV": {"r²SCAN+rVV10": 0.47, "HSE06-D3(BJ)": 0.14, "optB88-vdW": 0.41, "rev-vdW-DF2": 0.51, "ωB97M-V": 0.48}, "agreement": "The slab's 5 methods with dispersion agree on the sign, and span 0.37 eV, or 79% of r²SCAN+rVV10's value."}], "states": [{"state": "the reaction's top", "energy_eV": 0.26, "lengths_Å": {"Mo118–N94": 1.83, "N94–H96": 1.38, "Mo118–Cl122": 3.48, "H96–Cl122": 1.48}, "height_of_its_Mo_above_the_undisturbed_layer's_highest_heavy_atom_Å": -1.7, "other_changes_among_the_surface's_own_bonds": "N91–H95 formed, and N94–H95 parted", "bonded_neighbours_Å": {"N94": "Si62 1.71, Mo118 1.83", "H96": "Cl122 1.48", "Mo118": "O120 1.72, O119 1.72, N94 1.83, Cl121 2.26", "Cl122": "H96 1.48"}, "bader_charges_e": {"N94": -1.67, "H96": 0.42, "Mo118": 2.5, "Cl122": -0.56}, "gap_eV": {"r²SCAN+rVV10": 2.91, "HSE06-D3(BJ)": 3.86}, "dipole_e_Å": -1.2}, {"state": "the products on the surface", "energy_eV": 0.18, "lengths_Å": {"Mo118–N94": 1.78, "N94–H96": 3.38, "Mo118–Cl122": 3.89, "H96–Cl122": 1.3}, "height_of_its_Mo_above_the_undisturbed_layer's_highest_heavy_atom_Å": -1.7, "other_changes_among_the_surface's_own_bonds": "N91–H95 formed, and N94–H95 parted", "bonded_neighbours_Å": {"N94": "Si62 1.68, Mo118 1.78", "H96": "Cl122 1.30", "Mo118": "O119 1.72, O120 1.73, N94 1.78, Cl121 2.31", "Cl122": "H96 1.30"}, "bader_charges_e": {"N94": -1.66, "H96": 0.32, "Mo118": 2.48, "Cl122": -0.35}, "gap_eV": {"r²SCAN+rVV10": 3.39, "HSE06-D3(BJ)": 4.34}, "dipole_e_Å": -1.06}, {"state": "the surface without what leaves", "energy_eV": 0.47, "lengths_Å": {"Mo118–N94": 1.79}, "height_of_its_Mo_above_the_undisturbed_layer's_highest_heavy_atom_Å": -1.7, "other_changes_among_the_surface's_own_bonds": "N91–H95 formed, and N94–H95 parted", "bonded_neighbours_Å": {"N94": "Si62 1.68, Mo118 1.79", "Mo118": "O119 1.72, O120 1.73, N94 1.79, Cl121 2.28"}, "bader_charges_e": {"N94": -1.69, "Mo118": 2.49}, "gap_eV": {"r²SCAN+rVV10": 3.52, "HSE06-D3(BJ)": 4.46}, "dipole_e_Å": -1.06}], "positions_Å": {"the reaction's top": "Si62 6.44 1.70 12.61; N94 6.27 2.46 14.12; H96 6.94 1.73 15.07; Mo118 5.73 3.81 15.24; O119 7.13 4.78 15.45; O120 4.61 4.74 14.33; Cl121 4.86 3.14 17.22; Cl122 7.73 1.12 16.17"}}, {"sort": "an attack at the N that anchors the inhibitor, with a ligand going to the face's Si", "equation": "[C₂H₂N₃]* + MoO₂Cl₂ → Cl* + [C₂H₂N₃]MoO₂Cl", "outcome": "DFT converged a saddle, which in the learned potential leads from the whole precursor to the products. On the way in between the inhibitors, the potential found no hump that lay above both its own top of the reaction and a level 1.1 eV under the gas.", "values": [{"quantity": "energy of the saddle, from the layer and the gas apart", "eV": {"r²SCAN+rVV10": 1.38, "HSE06-D3(BJ)": 1.35, "optB88-vdW": 1.27, "rev-vdW-DF2": 1.42, "ωB97M-V": 1.37}, "agreement": "The slab's 5 methods with dispersion agree on the sign, and span 0.15 eV, or 11% of r²SCAN+rVV10's value."}, {"quantity": "barrier, from the bound precursor to the saddle", "eV": {"r²SCAN+rVV10": 2.83, "HSE06-D3(BJ)": 2.79, "optB88-vdW": 2.7, "rev-vdW-DF2": 2.66, "ωB97M-V": 2.94}, "agreement": "The slab's 5 methods with dispersion span 0.28 eV, or 10% of r²SCAN+rVV10's value."}, {"quantity": "reaction energy with all the products on the surface, from the layer and the gas apart", "eV": {"r²SCAN+rVV10": -0.38, "HSE06-D3(BJ)": -0.49, "optB88-vdW": -0.42, "rev-vdW-DF2": -0.27, "ωB97M-V": -0.44}, "agreement": "The slab's 5 methods with dispersion agree on the sign, and span 0.22 eV, or 58% of r²SCAN+rVV10's value."}, {"quantity": "reaction energy with its last product in the gas, from the layer and the gas apart", "eV": {"r²SCAN+rVV10": 0.37, "HSE06-D3(BJ)": 0.37, "optB88-vdW": 0.43, "rev-vdW-DF2": 0.36, "ωB97M-V": 0.4}, "agreement": "The slab's 5 methods with dispersion agree on the sign, and span 0.07 eV, or 19% of r²SCAN+rVV10's value."}], "states": [{"state": "the reaction's top", "energy_eV": 1.38, "lengths_Å": {"Mo118–N114": 2.38, "Cl121–Si71": 2.33, "Mo118–Cl121": 2.63, "N114–Si71": 2.36}, "height_of_its_Mo_above_the_undisturbed_layer's_highest_heavy_atom_Å": 0.0, "bonded_neighbours_Å": {"Si71": "N70 1.75, N66 1.77, N58 1.84, N114 2.36, Cl121 2.33", "N114": "C113 1.35, N115 1.40, Si71 2.36, Mo118 2.38", "Mo118": "O119 1.68, O120 1.68, N115 2.21, N114 2.38, Cl122 2.26, Cl121 2.63", "Cl121": "Si71 2.33, Mo118 2.63"}, "bader_charges_e": {"Si71": 3.04, "N114": -0.94, "Mo118": 2.51, "Cl121": -0.69}, "gap_eV": {"r²SCAN+rVV10": 1.82, "HSE06-D3(BJ)": 2.81}, "dipole_e_Å": -0.55}, {"state": "the products on the surface", "energy_eV": -0.38, "lengths_Å": {"Mo118–N114": 2.06, "Cl121–Si71": 2.07, "Mo118–Cl121": 3.67, "N114–Si71": 4.46}, "height_of_its_Mo_above_the_undisturbed_layer's_highest_heavy_atom_Å": 0.6, "bonded_neighbours_Å": {"Si71": "N66 1.74, N70 1.76, N58 1.79, Cl121 2.07", "N114": "C113 1.33, N115 1.36, Mo118 2.06", "Mo118": "O120 1.68, O119 1.68, N114 2.06, N115 2.20, Cl122 2.27", "Cl121": "Si71 2.07"}, "bader_charges_e": {"Si71": 3.13, "N114": -0.88, "Mo118": 2.54, "Cl121": -0.79}, "gap_eV": {"r²SCAN+rVV10": 2.34, "HSE06-D3(BJ)": 3.35}, "dipole_e_Å": -0.58}, {"state": "the surface without what leaves", "energy_eV": 0.37, "lengths_Å": {"Cl121–Si71": 2.05}, "bonded_neighbours_Å": {"Si71": "N66 1.75, N70 1.77, N58 1.79, Cl121 2.05", "Cl121": "Si71 2.05"}, "bader_charges_e": {"Si71": 3.13, "Cl121": -0.79}, "gap_eV": {"r²SCAN+rVV10": 4.05, "HSE06-D3(BJ)": 5.09}, "dipole_e_Å": -0.43}]}], "rates": {"celsius": [250, 400, 550], "gas_pressure_Pa": 10, "log10_collisions_with_a_site_per_second": [4.2, 4.2, 4.1], "the_whole_molecule": {"vibrations": "estimated", "entropy_of_adsorption_J_per_mol_K_at_400_C_and_1_bar": -195, "desorption": {"log10_prefactor_per_second_at_400_C": 18.1, "arrhenius_activation_energy_eV_at_400_C": {"r²SCAN+rVV10": 1.46, "rev-vdW-DF2": 1.26, "optB88-vdW": 1.45, "HSE06-D3(BJ)": 1.46, "ωB97M-V": 1.59}, "log10_rate_constant_per_second": {"r²SCAN+rVV10": [4.0, 7.2, 9.2], "rev-vdW-DF2": [6.0, 8.7, 10.4], "optB88-vdW": [4.2, 7.3, 9.3], "HSE06-D3(BJ)": [4.1, 7.2, 9.2], "ωB97M-V": [2.8, 6.2, 8.4], "spread": [3.2, 2.5, 2.0]}}, "log10_share_of_sites_taken_if_it_did_not_react": {"r²SCAN+rVV10": [-0.2, -3.0, -5.0], "rev-vdW-DF2": [-1.8, -4.6, -6.3], "optB88-vdW": [-0.3, -3.1, -5.1], "HSE06-D3(BJ)": [-0.2, -3.1, -5.1], "ωB97M-V": [0.0, -2.1, -4.3], "spread": [1.8, 2.5, 2.0]}}, "reactions": [{"equation": "N–H* + MoO₂Cl₂ → N–MoO₂Cl* + HCl", "vibrations": "calculated and estimated", "over_its_transition_state_from_the_bound_molecule": {"log10_prefactor_per_second_at_400_C": 13.2, "arrhenius_activation_energy_eV_at_400_C": {"r²SCAN+rVV10": 1.71, "rev-vdW-DF2": 1.65, "optB88-vdW": 1.69, "HSE06-D3(BJ)": 1.49, "ωB97M-V": 2.02}, "log10_rate_constant_per_second": {"r²SCAN+rVV10": [-3.2, 0.4, 2.8], "rev-vdW-DF2": [-2.7, 0.9, 3.1], "optB88-vdW": [-3.1, 0.6, 2.9], "HSE06-D3(BJ)": [-1.1, 2.0, 4.1], "ωB97M-V": [-6.2, -1.9, 0.9], "spread": [5.1, 3.9, 3.2]}}, "log10_reverse_rate_constant_per_second": {"r²SCAN+rVV10": [12.0, 12.3, 12.5], "rev-vdW-DF2": [11.5, 11.9, 12.1], "optB88-vdW": [11.3, 11.7, 12.0], "HSE06-D3(BJ)": [11.0, 11.5, 11.8], "ωB97M-V": [10.4, 11.0, 11.4], "spread": [1.6, 1.3, 1.1]}, "desorption_of_its_by_product": {"log10_rate_constant_per_second": {"r²SCAN+rVV10": [13.0, "at once", "at once"], "rev-vdW-DF2": ["at once", "at once", "at once"], "optB88-vdW": [12.9, "at once", "at once"], "HSE06-D3(BJ)": ["at once", "at once", "at once"], "ωB97M-V": ["at once", "at once", "at once"]}}, "log10_chance_that_a_colliding_molecule_reacts_before_it_leaves": {"r²SCAN+rVV10": [-7.3, -6.8, -6.4], "rev-vdW-DF2": [-8.7, -7.9, -7.3], "optB88-vdW": [-7.2, -6.7, -6.4], "HSE06-D3(BJ)": [-5.2, -5.2, -5.1], "ωB97M-V": [-9.0, -8.2, -7.5], "spread": [3.8, 3.0, 2.4]}, "log10_rate_per_site_per_second_if_it_were_the_only_reaction": {"r²SCAN+rVV10": [-3.5, -2.6, -2.3], "rev-vdW-DF2": [-4.5, -3.7, -3.2], "optB88-vdW": [-3.4, -2.6, -2.3], "HSE06-D3(BJ)": [-1.4, -1.0, -1.0], "ωB97M-V": [-6.2, -4.0, -3.4], "spread": [4.8, 3.0, 2.4]}}, {"equation": "[C₂H₂N₃]* + MoO₂Cl₂ → Cl* + [C₂H₂N₃]MoO₂Cl, where the inhibitor's group is in square brackets", "vibrations": "estimated", "over_its_transition_state_from_the_bound_molecule": {"log10_prefactor_per_second_at_400_C": 13.2, "log10_rate_constant_per_second": {"r²SCAN+rVV10": [-14.6, -8.4, -4.5], "rev-vdW-DF2": [-12.9, -7.1, -3.4], "optB88-vdW": [-13.4, -7.4, -3.7], "HSE06-D3(BJ)": [-14.2, -8.1, -4.2], "ωB97M-V": [-15.6, -9.2, -5.1], "spread": [2.7, 2.1, 1.7]}}, "log10_rate_per_site_per_second_if_it_were_the_only_reaction": {"r²SCAN+rVV10": [-14.8, -11.4, -9.5], "rev-vdW-DF2": [-14.7, -11.7, -9.7], "optB88-vdW": [-13.6, -10.6, -8.8], "HSE06-D3(BJ)": [-14.4, -11.2, -9.3], "ωB97M-V": [-15.6, -11.3, -9.4], "spread": [2.0, 1.1, 0.9]}}]}}, "run_times": ["annealing of the layer with the learned potential PET-MAD and D3(BJ), 2 runs (117 to 121 atoms): 341 to 398 s each on 16 vCPUs (AMD EPYC).", "search for the precursor's poses on the layer with the learned potential PET-MAD and D3(BJ), 2 runs (122 to 126 atoms): 632 to 773 s each on 16 vCPUs (AMD EPYC, Intel Xeon).", "search for the precursor's reaction in the layer with the learned potential PET-MAD and D3(BJ), 4 runs (122 to 126 atoms): 2,587 to 3,306 s each on 16 vCPUs (AMD EPYC, Intel Xeon).", "r²SCAN+rVV10 relaxation of a molecule in the DFT code, with the learned potential PET-MAD choosing the steps, 4 runs (2 to 11 atoms): 15 to 150 s each on 8 vCPUs (AMD EPYC, Intel Xeon).", "r²SCAN+rVV10 single point of a molecule in the DFT code, with a search for lower electronic states, 4 runs (2 to 11 atoms): 16 to 191 s each on 8 vCPUs (AMD EPYC, Intel Xeon).", "r²SCAN+rVV10 relaxation, with the learned potential PET-MAD choosing the steps, 14 runs (111 to 126 atoms): 20 to 124 s each on 16 vCPUs (AMD EPYC, Intel Xeon).", "anneals by molecular dynamics, and relaxations with a learned potential, and not DFT, 6 runs (122 to 126 atoms): 139 to 217 s each on one shared H100.", "r²SCAN+rVV10 single point, with a search for lower electronic states, 16 runs (111 to 126 atoms): 72 to 253 s each on 16 vCPUs (AMD EPYC, Intel Xeon).", "r²SCAN+rVV10 search for a saddle in the DFT code, with the learned potential PET-MAD choosing the steps, 4 runs (122 to 126 atoms): 60 to 170 s each on 16 vCPUs (AMD EPYC, Intel Xeon).", "search for a free molecule's chelates with the learned potential PET-MAD and D3(BJ), 4 runs (11 atoms): 53 to 101 s each on 8 vCPUs (AMD EPYC).", "rev-vdW-DF2 single point, with a search for lower electronic states, 2 runs (117 to 121 atoms): 39 to 49 s each on 16 vCPUs (AMD EPYC, Intel Xeon).", "optB88-vdW single point, with a search for lower electronic states, 2 runs (117 to 121 atoms): 30 to 71 s each on 16 vCPUs (AMD EPYC).", "HSE06-D3(BJ) single point, with a search for lower electronic states, 2 runs (117 to 121 atoms): 164 to 319 s each on 16 vCPUs (AMD EPYC, Intel Xeon).", "ωB97M-V single point, with a search for lower electronic states, 2 runs (117 to 121 atoms): 628 to 713 s each on 16 vCPUs (AMD EPYC, Intel Xeon).", "rev-vdW-DF2 single point of a molecule in the DFT code, with a search for lower electronic states, 4 runs (2 to 11 atoms): 15 to 85 s each on 8 vCPUs (AMD EPYC, Intel Xeon).", "optB88-vdW single point of a molecule in the DFT code, with a search for lower electronic states, 4 runs (2 to 11 atoms): 11 to 87 s each on 8 vCPUs (AMD EPYC, Intel Xeon).", "HSE06-D3(BJ) single point of a molecule in the DFT code, with a search for lower electronic states, 2 runs (2 to 5 atoms): 14 to 23 s each on 8 vCPUs (AMD EPYC).", "ωB97M-V single point of a molecule in the DFT code, with a search for lower electronic states, 2 runs (2 to 5 atoms): 35 to 38 s each on 8 vCPUs (AMD EPYC).", "HSE06-D3(BJ) single point of a molecule in the DFT code, with a search for lower electronic states, 2 runs (11 atoms): 24 to 55 s each on 16 vCPUs (AMD EPYC, Intel Xeon).", "ωB97M-V single point of a molecule in the DFT code, with a search for lower electronic states, 2 runs (11 atoms): 179 to 280 s each on 16 vCPUs (Intel Xeon).", "rev-vdW-DF2 single points on 7 structures in the DFT code, with a search for lower electronic states, 2 runs (122 to 126 atoms): 599 to 787 s each on 16 vCPUs (Intel Xeon).", "optB88-vdW single points on 7 structures in the DFT code, with a search for lower electronic states, 2 runs (122 to 126 atoms): 375 to 625 s each on 16 vCPUs (Intel Xeon).", "HSE06-D3(BJ) single points on 7 structures in the DFT code, with a search for lower electronic states, 2 runs (122 to 126 atoms): 830 to 922 s each on 16 vCPUs (AMD EPYC).", "ωB97M-V single points on 7 structures in the DFT code, with a search for lower electronic states, 2 runs (122 to 126 atoms): 3,392 to 4,536 s each on 16 vCPUs (AMD EPYC).", "r²SCAN+rVV10 force constants by finite differences in the DFT code, 6 runs (117 to 126 atoms): 182 to 1,465 s each on 16 vCPUs (AMD EPYC, Intel Xeon).", "r²SCAN+rVV10 force constants by finite differences in the DFT code (5 atoms): 143 s on 8 vCPUs (AMD EPYC)."]}